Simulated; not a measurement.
{"step": "Si–H + H in a bond of the channel → bare Si + H₂, in a cell of charge −1", "site": "a dangling bond on Si, backed by three Si", "place": "0.8 Å into the Si₀.₇₅Ge₀.₂₅ from interface 2, strained Si₀.₇₅Ge₀.₂₅(001) under SiO₂", "stack": "SiO₂ on strained Si₀.₇₅Ge₀.₂₅(001)", "series": ["H that takes the H off one passivated site (at H110, a dangling bond on Si, backed by three Si) in a stack of SiO₂ on strained Si₀.₇₅Ge₀.₂₅(001), by that H", "the step X–H + H in a bond of the channel → bare X + H₂, in a cell of charge −1 (X is the site's own atom), at the dangling bonds in a stack of SiO₂ on strained Si₀.₇₅Ge₀.₂₅(001)", "X–H + H in a bond of the channel → bare X + H₂, in a cell of charge −1 (X is the site's own atom), at the dangling bond that H110 leaves in a stack of SiO₂ on Si(001) (model 3), and in stacks of the same bonding, by the channel's share of Ge"], "model": "The clean cell has 208 atoms and is 10.9 × 10.9 Å in the plane. It repeats 18 Å of Si₀.₇₅Ge₀.₂₅ and 12 Å of amorphous SiO₂, with no vacuum. In the plane the Si₀.₇₅Ge₀.₂₅ has r²SCAN's lattice constant of Si (a = 5.444 Å). The alloy is ordered, but its atoms that bond to the film's anions are all Si, and so are those that bear H. Its band edges are those of a 16-atom cell of another order, which in r²SCAN lay within 0.06 eV (about 10% of the gap) of the mean of six random 64-atom ones. The film is one small, fully bonded network of about 2.2 g/cm³, which stands in for the glass. The channel's atoms with one, two and three bonds to O number 2, 5 and 2 at interface 1, and 2, 5 and 0 at interface 2. The cell has the bonds of a model of SiO₂ on Si(001). That is one of 48 networks that were annealed by switching bonds under a model of springs, with six H atoms on chosen sorts of site. The learned potential PET-MAD relaxed the lowest, and r²SCAN chose among eight for a low energy, a clean gap, a small field in the channel and a usual density. The cell was aged until 47 anneals and pushes with PET-MAD proposed nothing that r²SCAN put 0.01 eV lower. r²SCAN then relaxed its atoms and its period. A real interface has many local structures, and this is only one. The disorder of so small a cell leaves a built-in field of about 0.5 V/nm in the film, in HSE06, which shifts its levels with depth. The alloy's order has two planes of pure Si and two of half Ge in turn, which a trend with depth will follow. The three planes beside interface 2 have no Ge.", "method": "Plane-wave PAW DFT in our DFT code, with waves that fade out about a cutoff of 510 eV and end at 561, the one k-point (¼, ¼, ¼) and 0.01 eV of Gaussian smearing. A model of springs sketched routes for this step, with its possible partners and the sides from which they meet. A learned potential followed those, and proposed 4 routes. The meta-GGA r²SCAN took a single point at each one's top, and relaxed the ends of the lowest 3, with all atoms free in a fixed lattice. It ran a climbing-image nudged elastic band of five inner images on 2 of them, and the one with about the lowest top is given, with a preference for the named bonds and for low ends. The screened hybrid HSE06 then relaxed that route's ends and band again. The values in the double range-separated hybrid HISS are single points on HSE06's structures. A charge's periodic images are removed by this study's own solution of Komsa and Pasquarello's model for layered dielectrics. A band edge is the bulk's in the same functional, lined up by the potential in its layer. Every functional's start, top and end were solved with a search for lower electronic states. This is one step at one site of one model, and another mechanism can be lower. The energies have no vibrations, tunnelling or temperature.", "known_errors": "Against 10 measured activation energies of H₂'s reaction with dangling bonds and of the H's loss, with zero-point terms, HSE06 was 0.35 eV off on average (16% of their size). That missed our marks, but beat predicting no change between like cases. The others' mean misses were: HISS 0.36 eV (17%), r²SCAN 0.39 eV (18%). At the Si and Ge of a channel, its barriers counted from H₂ in the gas were on average 0.33 eV too low (21%), and its energies to free an H atom 0.48 eV too high (18%). Some of the measured barriers count from H₂ dissolved in the oxide, which could move that first error by 0.1 eV (6%) either way. Those are all in Si, SiGe, SiC or SiO₂, and no other material's, passivant's or step's energy was checked. In 162 cases drawn at random, a wider search from another seed found a top over 0.1 eV lower in r²SCAN for 11, by up to 1.05 eV (65% of its barrier). In 124 cases, VASP's r²SCAN barrier on the same structures differed by 0.01 eV on average (0.9%). A site alone was relaxed once from the clean stack's structure, with no search for lower forms. ", "notes": ["In HSE06 and r²SCAN H210 starts on Si4 alone, and not midway in a bond.", "In r²SCAN another route's start, with the reactants placed otherwise, lies 0.06 eV under this one's, so the barrier from there is that much higher.", "In r²SCAN another route's end, with the products placed otherwise, lies 0.42 eV under this one's, so the barrier from there is that much higher."], "conventions": "The reaction energy is the end's less the start's. Each is this route's own local minimum, with the reactants or the products side by side, and their lowest form can lie well under it. Atoms keep their numbers in the clean stack, but for added ones and the site's own H, which follow those, and z runs across the layers. Each near atom is given in one periodic image, so a bond may cross the cell's edge. An IAO charge is an atom's charge in our DFT code's intrinsic atomic orbitals. This thin cell's gap is wider than the bulk's, so it can hold a carrier on atoms that it would leave in a thick layer.", "bonds_in_HSE06": {"broken": ["Si4–H210", "Si7–H209"], "formed": ["H209–H210"]}, "barrier_eV": {"HSE06": 0.88, "HISS": 1.08, "r²SCAN": 0.8}, "reverse_barrier_eV": {"HSE06": 0.5, "HISS": 0.62, "r²SCAN": 0.43}, "reaction_energy_eV": {"HSE06": 0.38, "HISS": 0.45, "r²SCAN": 0.37}, "eV over the neutral dangling bond alone, H₂ in the gas and an electron at the conduction edge of Si₀.₇₅Ge₀.₂₅": {"start": {"HSE06": 0.1, "HISS": 0.07, "r²SCAN": 0.16}, "top": {"HSE06": 0.98, "HISS": 1.14, "r²SCAN": 0.96}, "end": {"HSE06": 0.49, "HISS": 0.52, "r²SCAN": 0.53}}, "agreement_of_the_functionals": {"spread_of_the_barrier": "0.28 eV, or 32% of HSE06's barrier", "all_give_the_reaction_energy_one_sign": true}, "paths": {"HSE06": {"distance_along_it_angstrom": [0.0, 0.46, 0.98, 1.46, 1.92, 2.44, 2.85], "uncorrected_energy_eV": [0.0, 0.07, 0.41, 0.89, 0.59, 0.42, 0.4], "lengths_angstrom": {"Si4–H210": [1.5, 1.5, 1.52, 1.77, 2.14, 2.37, 2.41], "Si7–H209": [1.48, 1.49, 1.52, 1.76, 2.09, 2.29, 2.39], "Si15–H210": [2.72, 2.7, 2.63, 2.58, 2.7, 2.98, 3.06], "H209–H210": [2.55, 2.14, 1.59, 1.01, 0.77, 0.75, 0.75]}}, "r²SCAN": {"distance_along_it_angstrom": [0.0, 0.5, 0.95, 1.46, 1.95, 2.41, 2.91], "uncorrected_energy_eV": [0.0, 0.08, 0.37, 0.81, 0.56, 0.42, 0.39], "lengths_angstrom": {"Si4–H210": [1.5, 1.5, 1.52, 1.77, 2.17, 2.34, 2.48], "Si7–H209": [1.48, 1.49, 1.52, 1.77, 2.1, 2.32, 2.39], "Si15–H210": [2.72, 2.68, 2.63, 2.58, 2.73, 2.92, 3.12], "H209–H210": [2.55, 2.09, 1.62, 1.0, 0.77, 0.75, 0.75]}}}, "hydrogen's_vibrations_in_r²SCAN": {"moving_atoms_with_all_others_held": ["H209", "H210"], "harmonic_modes_per_cm": {"start": [567, 658, 899, 920, 2095, 2188], "top": ["572i", 615, 933, 1085, 1204, 1379], "end": [208, 447, 478, 658, 749, 4221]}, "zero_point_energy_to_add_eV": {"barrier": {"H": -0.131, "D": -0.093}, "reverse_barrier": {"H": -0.096, "D": -0.068}, "reaction_energy": {"H": -0.035, "D": -0.025}}}, "rates": {"about": "Estimates as (kT/h) exp(−barrier/kT), with any zero-point term above, and with no entropy or tunnelling. They are for atoms that already lie as at that end, so the supply of a reactant isn't in them. A barrier under 0.15 eV has none, nor has a path with no top between its ends, or an end that is held or that lies over a dip. The isotope ratio is from the harmonic partition functions of the modes above. An error of 0.1 eV is a factor of 18 at 125 °C, and of 6 at 400 °C.", "forward at 125 °C": {"log10_per_second": {"HSE06": 3.4, "HISS": 0.9, "r²SCAN": 4.5}, "spread_in_decades": 3.6, "rate_over_that_with_D_for_every_moving_H": 3.4}, "forward at 400 °C": {"log10_per_second": {"HSE06": 7.5, "HISS": 6.0, "r²SCAN": 8.1}, "spread_in_decades": 2.1, "rate_over_that_with_D_for_every_moving_H": 2.1}, "reverse at 125 °C": {"log10_per_second": {"HSE06": 7.8, "HISS": 6.3, "r²SCAN": 8.7}, "spread_in_decades": 2.4, "rate_over_that_with_D_for_every_moving_H": 3.7}, "reverse at 400 °C": {"log10_per_second": {"HSE06": 10.1, "HISS": 9.2, "r²SCAN": 10.6}, "spread_in_decades": 1.4, "rate_over_that_with_D_for_every_moving_H": 2.6}}, "electrons_in_HSE06": {"gap of Si₀.₇₅Ge₀.₂₅, eV": 0.91, "start": {"iao_charges": {"H209": -0.07, "H210": -0.21, "Si7": 0.08, "Si4": 1.02, "Si15": -0.1}, "localised orbitals over the valence edge of Si₀.₇₅Ge₀.₂₅": [{"eV": 0.29, "spin": "both", "filling": 1.0, "largest_shares": {"Si10": 0.17, "Si15": 0.1, "Si4": 0.07, "Si1": 0.04}}]}, "top": {"iao_charges": {"H209": 0.02, "H210": -0.15, "Si7": -0.14, "Si4": 1.01, "Si15": -0.1}, "localised orbitals over the valence edge of Si₀.₇₅Ge₀.₂₅": [{"eV": 0.25, "spin": "both", "filling": 1.0, "largest_shares": {"Si7": 0.16, "Si15": 0.12, "H210": 0.08, "Si10": 0.06}}]}, "end": {"iao_charges": {"H209": 0.0, "H210": -0.01, "Si7": -0.3, "Si4": 1.04, "Si15": -0.07}, "localised orbitals over the valence edge of Si₀.₇₅Ge₀.₂₅": [{"eV": 0.46, "spin": "both", "filling": 1.0, "largest_shares": {"Si7": 0.39, "Si8": 0.07}}]}}, "ends_in_HSE06": {"start": [{"atom": "H209", "bonds_angstrom": {"Si7": 1.482}}, {"atom": "H210", "bonds_angstrom": {"Si4": 1.498}}, {"atom": "Si7", "bonds_angstrom": {"H209": 1.482, "Si15": 2.36, "Si16": 2.364, "Si8": 2.413}, "bond_angles_degrees": [103.5, 107.1, 108.7, 110.2, 111.7, 115.2]}, {"atom": "Si4", "bonds_angstrom": {"H210": 1.498, "O161": 1.681, "O205": 1.682, "Si15": 2.401, "Si10": 2.618}}, {"atom": "Si15", "bonds_angstrom": {"Si23": 2.336, "Si7": 2.36, "Si20": 2.378, "Si4": 2.401}, "bond_angles_degrees": [95.0, 102.4, 106.0, 108.7, 119.9, 126.3]}], "end": [{"atom": "H209", "bonds_angstrom": {"H210": 0.748}}, {"atom": "H210", "bonds_angstrom": {"H209": 0.748}}, {"atom": "Si7", "bonds_angstrom": {"Si16": 2.373, "Si15": 2.381, "Si8": 2.399}, "bond_angles_degrees": [101.9, 102.8, 104.4]}, {"atom": "Si4", "bonds_angstrom": {"O161": 1.649, "O205": 1.665, "Si10": 2.366, "Si15": 2.396}, "bond_angles_degrees": [104.5, 105.6, 109.7, 109.9, 112.4, 114.3]}, {"atom": "Si15", "bonds_angstrom": {"Si23": 2.335, "Si7": 2.381, "Si20": 2.384, "Si4": 2.396}, "bond_angles_degrees": [97.4, 100.1, 107.5, 113.4, 115.0, 123.8]}]}, "near_atoms_in_HSE06_angstrom": {"start": {"H210": [-0.33, 0.01, -0.16], "H209": [2.04, -0.91, -0.15], "Si4": [-1.03, 0.99, 0.73], "O161": [-0.7, 2.31, -0.26], "O205": [-2.52, 0.23, 0.62], "O167": [-0.24, -1.37, -2.13], "Si15": [0.47, 0.19, 2.43], "Si7": [2.34, -0.68, 1.28], "O175": [0.07, -2.82, 0.11], "Si128": [0.33, -2.73, -1.49], "O170": [1.18, 1.99, -2.15], "Si120": [0.46, 3.01, -1.11], "Si130": [-1.14, -0.54, -3.19], "O151": [-2.44, 0.19, -2.54], "Si3": [-3.55, -0.94, 1.07], "O186": [1.91, -2.87, -1.75], "O143": [-0.26, 0.64, -3.9], "Si20": [-0.92, -1.25, 3.7], "Si10": [-2.2, 2.71, 2.32], "Si8": [4.02, 1.05, 1.24], "O185": [4.27, 1.53, -0.34], "Si23": [1.73, 1.51, 3.9], "Si16": [3.21, -2.55, 2.45], "Si116": [3.28, -3.04, -2.58], "O146": [4.49, -2.21, -1.88], "Si19": [-3.63, 1.52, 3.77], "Si24": [4.54, -1.24, 3.87]}, "top, those over 0.1 Å from the start": {"H210": [0.0, 0.0, 0.0], "H209": [0.94, -0.36, 0.02], "Si4": [-1.04, 1.09, 0.92], "O161": [-0.68, 2.21, -0.26], "O205": [-2.38, 0.14, 0.58], "Si15": [0.52, 0.16, 2.52], "Si7": [2.25, -0.68, 1.16]}, "end, those over 0.1 Å from the start": {"H210": [-0.28, -0.17, -0.56], "H209": [0.43, -0.21, -0.32], "Si4": [-1.17, 1.27, 1.16], "O161": [-0.62, 2.14, -0.13], "O205": [-2.34, 0.2, 0.65], "O167": [-0.31, -1.55, -2.3], "Si15": [0.53, 0.12, 2.38], "Si7": [2.32, -0.73, 1.06], "Si128": [0.36, -2.83, -1.55], "Si120": [0.46, 2.91, -1.04], "Si130": [-1.16, -0.59, -3.27], "Si10": [-2.32, 2.87, 2.48]}}, "other_routes_in_r²SCAN": ["Its top lies 0.14 eV over the given one's."], "run_times": ["r²SCAN relaxation in our DFT code (208 atoms): 37 s on 16 vCPUs (AMD EPYC).", "r²SCAN single point with a search for lower states in our DFT code, 5 runs (207 to 209 atoms): 97 to 126 s each on 16 vCPUs (AMD EPYC).", "sketches of the reaction's routes from a model of springs: 5 s on 2 vCPUs (AMD EPYC).", "searches for saddles and their ends with a learned potential, and not DFT (209 atoms): 56 s on one shared H100.", "r²SCAN single point in our DFT code, 4 runs (209 atoms): 24 to 81 s each on 16 vCPUs (AMD EPYC, Intel Xeon).", "r²SCAN relaxation of a reaction's end in our DFT code, 7 runs (207 to 209 atoms): 104 to 407 s each on 16 vCPUs (AMD EPYC, AMD EPYC 9755, Intel Xeon).", "r²SCAN elastic band in our DFT code, 2 runs (209 atoms): 583 to 889 s each on 16 vCPUs (AMD EPYC, AMD EPYC 9755).", "HSE06 relaxation in our DFT code (208 atoms): 221 s on 16 vCPUs (AMD EPYC).", "HSE06 single point with a search for lower states in our DFT code, 4 runs (208 to 209 atoms): 29 to 34 s each on one H100.", "HSE06 relaxation of a reaction's end in our DFT code, 2 runs (209 atoms): 207 to 299 s each on 16 vCPUs (AMD EPYC, Intel Xeon).", "HSE06 elastic band in our DFT code (209 atoms): 63 s on one H100.", "HSE06 relaxation of a reaction's end in our DFT code (207 atoms): 22 s on one H200.", "HSE06 single point with a search for lower states in our DFT code (207 atoms): 30 s on one H200.", "HISS single point with a search for lower states in our DFT code, 3 runs (209 atoms): 44 to 45 s each on one H100.", "HISS single point with a search for lower states in our DFT code, 2 runs (207 to 208 atoms): 44 to 58 s each on one H200.", "r²SCAN displacements of hydrogen in our DFT code, 3 runs (209 atoms): 228 to 981 s each on 16 vCPUs (AMD EPYC, Intel Xeon)."]}